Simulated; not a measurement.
{"material": "amorphous Si₀.₉Ge₀.₁O₂ on 4H-SiC", "family": "amorphous insulators on GaN and silicon carbide", "design": {"channel": "4H-SiC", "host": "Si", "guest": "Ge", "share": 0.1, "nitrogen": 0}, "what": "one cell of amorphous Si₀.₉Ge₀.₁O₂", "formula": "Ge4O78Si35", "method": "Quenched from the melt with the learned potential PET-MAD, which also gave the vibrations, and relaxed with its cell in r²SCAN (our DFT code). The gap with vibrations is from one snapshot, so its difference from the gap at rest is noisy. A gap is at Γ. It passes over one filled level for every 20 anions, and up to as many empty ones that are spread over fewer than ten atoms. The optical permittivity is from r²SCAN in VASP.", "check_against_measurements": {"summary": "Barriers for holes were compared with 18 photoemission values from three groups, mostly of simple oxides on GaN. A change of insulator within one group's values was 0.63 eV off, against 1.03 eV for predicting no change, but among the metal oxides alone it was hardly better than predicting no change. Barriers for electrons failed the same check (1.6 eV off, no better than no change), and oxynitrides, the interface's own dipole and the other properties are unchecked.", "properties": {"barrier for holes": {"bar": "missed, with an error in a change of 0.63 eV, where 0.5 was allowed and predicting no change gives 1.03", "least_change_taken_as_resolved": "0.65 eV"}}, "failed": {"barrier for electrons": "an error in a change of 1.63 eV, against a bar of 0.50 and 1.60 for predicting no change"}}, "known_limit": "Against 12 measured cases on GaN and SiC, ten of this method's conduction edges were within about 0.8 eV, as often high as low. MgO's was about 3 eV too low, and that of an oxide of Al and Ti 1.5 eV too high. So a change in the barrier for electrons between insulators was no better than predicting none.", "caveats": ["By our own rule, a cell is partly crystallised if its cations' strongest Bragg peak is over half a perfect crystal's. Glassy ones have 0.15 to 0.4 of it, and some lie between.", "The hybrid's gaps of these glasses can miss those of real films by about 2 eV either way. Silica's is 9.9 eV against a measured 8.9 (Afanas'ev and Stesmans, 2000), and MgO's barriers on GaN are 2.3 eV for holes and 0.1 for electrons, against a measured 1.2 and 2.8 (Supardan and colleagues, 2019)."], "quench_ps": 13.8, "partly_crystallised": false, "density_g_cm3": 2.353, "optical_permittivity_zz": 2.16, "gap_ev": {"r2scan": 6.233, "hse06": 6.543, "dielectric_dependent_pbe0": 9.652, "dielectric_dependent_pbe0_with_vibrations": 9.195}, "cations": {"Ge": {"anions_around": 4.0, "median_bond_angstrom": 1.737}, "Si": {"anions_around": 4.0, "median_bond_angstrom": 1.62}}, "largest_force_left_ev_angstrom": 0.042, "structure_from_learned_potential": {"lattice_angstrom": [[12.212, 0.0, 0.0], [0.0, 12.212, 0.0], [0.0, 0.0, 12.212]], "sites_fractional": [["Si", 0.3448, 0.4442, 0.2544], ["O", 0.7574, 0.6129, 0.5733], ["Si", 0.9623, 0.5816, 0.1425], ["O", 0.018, 0.3706, 0.3217], ["O", 0.9345, 0.1808, 0.3783], ["O", 0.7674, 0.8352, 0.5483], ["O", 0.0314, 0.7771, 0.891], ["Si", 0.6877, 0.1577, 0.9267], ["O", 0.4187, 0.3353, 0.2461], ["Ge", 0.3741, 0.9457, 0.4395], ["O", 0.557, 0.266, 0.4128], ["O", 0.2563, 0.1037, 0.2454], ["O", 0.7639, 0.0383, 0.6082], ["O", 0.4653, 0.3249, 0.5942], ["Si", 0.7133, 0.8369, 0.0953], ["O", 0.0907, 0.9909, 0.8688], ["O", 0.8733, 0.3983, 0.9163], ["O", 0.4041, 0.7463, 0.9372], ["O", 0.4309, 0.8619, 0.7535], ["O", 0.7224, 0.5796, 0.2391], ["O", 0.2203, 0.4105, 0.2797], ["O", 0.236, 0.6309, 0.4635], ["O", 0.1035, 0.2587, 0.4876], ["O", 0.4522, 0.5392, 0.9504], ["O", 0.849, 0.2204, 0.6799], ["Si", 0.7099, 0.6571, 0.9164], ["Si", 0.9498, 0.6725, 0.8951], ["O", 0.9941, 0.0531, 0.0418], ["Si", 0.5125, 0.9935, 0.0287], ["Si", 0.1007, 0.4112, 0.2255], ["Si", 0.2281, 0.2934, 0.5109], ["O", 0.3547, 0.5072, 0.1381], ["Si", 0.4646, 0.2716, 0.1388], ["O", 0.7279, 0.7998, 0.2229], ["O", 0.0803, 0.5371, 0.1837], ["O", 0.2546, 0.0295, 0.4559], ["Si", 0.7919, 0.6915, 0.2669], ["Si", 0.4869, 0.6038, 0.652], ["O", 0.7302, 0.3679, 0.2886], ["O", 0.8164, 0.9149, 0.0595], ["O", 0.9863, 0.3761, 0.727], ["Si", 0.4688, 0.6476, 0.8797], ["Si", 0.1129, 0.865, 0.8311], ["O", 0.4295, 0.9579, 0.9321], ["Si", 0.8866, 0.3428, 0.6472], ["O", 0.4609, 0.9251, 0.55], ["O", 0.1041, 0.3268, 0.1223], ["O", 0.3206, 0.8201, 0.3934], ["Si", 0.3075, 0.116, 0.3667], ["O", 0.4119, 0.5447, 0.5631], ["Ge", 0.3896, 0.2543, 0.6921], ["O", 0.8182, 0.7, 0.3945], ["O", 0.2156, 0.0382, 0.0472], ["Ge", 0.1568, 0.3281, 0.9885], ["Si", 0.7607, 0.4587, 0.197], ["Si", 0.5835, 0.3053, 0.5355], ["Si", 0.7456, 0.4044, 0.9553], ["Si", 0.7014, 0.501, 0.6125], ["Si", 0.9769, 0.4413, 0.8427], ["O", 0.6464, 0.217, 0.6115], ["O", 0.7071, 0.5245, 0.9122], ["Si", 0.1072, 0.071, 0.9745], ["Si", 0.8301, 0.952, 0.5348], ["Si", 0.7384, 0.1473, 0.6775], ["O", 0.1222, 0.8119, 0.4941], ["O", 0.9561, 0.9373, 0.5753], ["O", 0.7235, 0.1444, 0.3434], ["O", 0.7098, 0.7181, 0.0347], ["O", 0.287, 0.386, 0.9712], ["O", 0.7138, 0.4111, 0.0839], ["O", 0.518, 0.7253, 0.6076], ["O", 0.5756, 0.2138, 0.183], ["O", 0.4283, 0.2085, 0.8109], ["O", 0.8892, 0.4732, 0.1681], ["O", 0.2449, 0.4238, 0.5074], ["O", 0.8231, 0.704, 0.8631], ["O", 0.4238, 0.0085, 0.1287], ["Si", 0.8666, 0.0386, 0.0753], ["O", 0.3041, 0.2368, 0.4175], ["O", 0.9595, 0.6196, 0.0167], ["Si", 0.8222, 0.7164, 0.5246], ["O", 0.3833, 0.5151, 0.3581], ["O", 0.4153, 0.6188, 0.7619], ["O", 0.9458, 0.7233, 0.5758], ["O", 0.3073, 0.7813, 0.6012], ["O", 0.0864, 0.4222, 0.9113], ["O", 0.1292, 0.1974, 0.9367], ["O", 0.0928, 0.8406, 0.703], ["O", 0.3645, 0.1993, 0.0895], ["O", 0.79, 0.4294, 0.679], ["O", 0.6525, 0.4183, 0.5206], ["O", 0.9123, 0.6832, 0.21], ["O", 0.6863, 0.2914, 0.9165], ["O", 0.5942, 0.6887, 0.8601], ["O", 0.7929, 0.1221, 0.0019], ["Si", 0.372, 0.857, 0.8716], ["Si", 0.2431, 0.7603, 0.4863], ["O", 0.9773, 0.5715, 0.8136], ["O", 0.701, 0.1148, 0.8007], ["O", 0.2605, 0.2486, 0.6332], ["O", 0.5805, 0.1001, 0.9836], ["Si", 0.3914, 0.4495, 0.0228], ["O", 0.4292, 0.0537, 0.3602], ["Si", 0.0295, 0.8277, 0.588], ["Si", 0.8445, 0.0949, 0.3315], ["Si", 0.3127, 0.0825, 0.1262], ["Ge", 0.6449, 0.2528, 0.3022], ["O", 0.6007, 0.9026, 0.0697], ["O", 0.8409, 0.9865, 0.4071], ["O", 0.241, 0.8505, 0.8605], ["O", 0.9154, 0.35, 0.5172], ["Si", 0.4308, 0.8228, 0.6296], ["O", 0.8655, 0.0666, 0.2048], ["O", 0.4881, 0.3616, 0.046], ["Si", 0.9915, 0.2906, 0.4244], ["Si", 0.3184, 0.5278, 0.4731], ["O", 0.5949, 0.5347, 0.6834]]}, "structure_after_r2scan": {"lattice_angstrom": [[12.048, -0.733, 0.146], [-0.733, 11.891, 0.079], [0.146, 0.079, 12.47]], "sites_fractional": [["Si", 0.3574, 0.4781, 0.2624], ["O", 0.7419, 0.5941, 0.5397], ["Si", 0.97, 0.6051, 0.1465], ["O", 0.0213, 0.4009, 0.3272], ["O", 0.8886, 0.2122, 0.3625], ["O", 0.7611, 0.8272, 0.5451], ["O", 0.0465, 0.8041, 0.8989], ["Si", 0.7061, 0.1551, 0.9389], ["O", 0.425, 0.3685, 0.269], ["Ge", 0.4057, 0.9519, 0.4451], ["O", 0.6139, 0.1974, 0.4334], ["O", 0.2423, 0.0419, 0.265], ["O", 0.7753, 0.0286, 0.6224], ["O", 0.4459, 0.2251, 0.5636], ["Si", 0.6946, 0.8324, 0.0988], ["O", 0.1274, 0.0142, 0.8604], ["O", 0.8792, 0.4173, 0.9176], ["O", 0.4083, 0.7487, 0.9223], ["O", 0.4671, 0.8652, 0.75], ["O", 0.7215, 0.5763, 0.2421], ["O", 0.2261, 0.436, 0.2593], ["O", 0.2323, 0.63, 0.4906], ["O", 0.0716, 0.2456, 0.466], ["O", 0.4747, 0.5503, 0.9546], ["O", 0.8502, 0.2299, 0.6802], ["Si", 0.7123, 0.6611, 0.9177], ["Si", 0.9632, 0.6891, 0.9036], ["O", 0.9955, 0.0429, 0.022], ["Si", 0.5086, 0.9857, 0.0379], ["Si", 0.1002, 0.4426, 0.2239], ["Si", 0.2018, 0.2769, 0.4889], ["O", 0.3957, 0.5439, 0.1511], ["Si", 0.4502, 0.2883, 0.1693], ["O", 0.7184, 0.7974, 0.2226], ["O", 0.0889, 0.5746, 0.1902], ["O", 0.2903, 0.0337, 0.4907], ["Si", 0.7922, 0.7001, 0.2631], ["Si", 0.4838, 0.5954, 0.6533], ["O", 0.7279, 0.3616, 0.2912], ["O", 0.7975, 0.9241, 0.0577], ["O", 0.9843, 0.407, 0.721], ["Si", 0.4786, 0.655, 0.8734], ["Si", 0.1309, 0.8859, 0.8203], ["O", 0.4357, 0.9627, 0.932], ["Si", 0.8838, 0.3601, 0.645], ["O", 0.5005, 0.9307, 0.5417], ["O", 0.078, 0.3589, 0.1214], ["O", 0.3286, 0.8273, 0.403], ["Si", 0.3033, 0.0997, 0.3683], ["O", 0.3993, 0.525, 0.5748], ["Ge", 0.3324, 0.1348, 0.6215], ["O", 0.8277, 0.7177, 0.385], ["O", 0.2098, 0.0332, 0.056], ["Ge", 0.1496, 0.351, 0.9986], ["Si", 0.7615, 0.4582, 0.2002], ["Si", 0.5797, 0.2479, 0.547], ["Si", 0.7494, 0.4106, 0.9582], ["Si", 0.6855, 0.4844, 0.6065], ["Si", 0.9871, 0.4602, 0.8401], ["O", 0.6372, 0.1849, 0.643], ["O", 0.704, 0.5243, 0.9132], ["Si", 0.1199, 0.077, 0.9742], ["Si", 0.8297, 0.9536, 0.533], ["Si", 0.7439, 0.1341, 0.6928], ["O", 0.1299, 0.8146, 0.5052], ["O", 0.9616, 0.9421, 0.5534], ["O", 0.7144, 0.112, 0.2675], ["O", 0.6949, 0.7138, 0.0358], ["O", 0.2836, 0.4205, 0.0034], ["O", 0.7197, 0.4116, 0.0857], ["O", 0.5188, 0.7213, 0.6013], ["O", 0.5503, 0.2205, 0.2025], ["O", 0.3411, 0.0446, 0.7196], ["O", 0.8942, 0.4871, 0.1785], ["O", 0.2318, 0.4116, 0.4867], ["O", 0.8367, 0.7134, 0.8769], ["O", 0.4138, 0.0057, 0.1288], ["Si", 0.8741, 0.0436, 0.0764], ["O", 0.2718, 0.2231, 0.3914], ["O", 0.9726, 0.6307, 0.0202], ["Si", 0.8155, 0.7132, 0.5137], ["O", 0.3813, 0.5506, 0.3687], ["O", 0.4184, 0.6107, 0.7648], ["O", 0.9347, 0.7236, 0.5753], ["O", 0.32, 0.798, 0.6072], ["O", 0.0957, 0.4259, 0.8977], ["O", 0.1477, 0.2125, 0.9584], ["O", 0.0823, 0.862, 0.7015], ["O", 0.3401, 0.2018, 0.1442], ["O", 0.7816, 0.4334, 0.6728], ["O", 0.6235, 0.3823, 0.5376], ["O", 0.913, 0.7075, 0.1999], ["O", 0.6925, 0.2881, 0.9193], ["O", 0.6105, 0.6989, 0.8482], ["O", 0.8127, 0.1406, 0.015], ["Si", 0.3857, 0.8629, 0.8563], ["Si", 0.2478, 0.7652, 0.5012], ["O", 0.9982, 0.596, 0.8201], ["O", 0.7209, 0.1017, 0.8194], ["O", 0.2258, 0.2193, 0.6021], ["O", 0.5971, 0.0942, 0.004], ["Si", 0.4051, 0.4716, 0.0414], ["O", 0.4328, 0.0638, 0.3519], ["Si", 0.0272, 0.8357, 0.5865], ["Si", 0.8351, 0.0931, 0.3134], ["Si", 0.3016, 0.0663, 0.1447], ["Ge", 0.6492, 0.2285, 0.3006], ["O", 0.5781, 0.8856, 0.0821], ["O", 0.8244, 0.0011, 0.4107], ["O", 0.2547, 0.8513, 0.8337], ["O", 0.9139, 0.369, 0.5168], ["Si", 0.453, 0.8287, 0.6285], ["O", 0.8985, 0.0595, 0.2045], ["O", 0.4773, 0.368, 0.0645], ["Si", 0.9726, 0.3088, 0.4174], ["Si", 0.3112, 0.5297, 0.4813], ["O", 0.5889, 0.5295, 0.6798]]}, "run_times": ["r²SCAN and HSE06 on the channel's crystal in our DFT code (8 atoms): 8 s on 16 vCPUs (Intel Xeon).", "melt, quench and vibrations of the glass with PET-MAD, 6 runs (117 atoms): 914 to 1,904 s each on 4 vCPUs (AMD EPYC, Intel Xeon).", "r²SCAN relaxation of the glass in our DFT code, 6 runs (117 atoms): 102 to 720 s each on 16 vCPUs (AMD EPYC, Intel Xeon).", "levels of the glass in our DFT code, once with HSE06 and twice with dielectric-dependent PBE0, 6 runs (117 atoms): 226 to 558 s each on 16 vCPUs (AMD EPYC, Intel Xeon).", "melt and quench of the insulator on the channel with PET-MAD, 10 runs (288 atoms): 1,011 to 1,777 s each on 16 vCPUs (AMD EPYC).", "r²SCAN relaxation of the stack in our DFT code, 10 runs (384 atoms): 192 to 573 s each on 16 vCPUs (Intel Xeon)."]}